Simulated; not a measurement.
{"formula": "UPSe", "space_group": "P4/nmm", "property": "orbital make-up of the electronic states", "method": {"name": "r²SCAN, with Löwdin's projections of the states", "program": "our DFT code", "known_error": "In our tests on 61 crystals, our DFT code and VASP agreed within 0.05 eV on a centre and 1 point on a share nine times in ten, but another choice of orbitals often changes a share by 10 to 60% of itself, and typically moves a centre by 0.1 eV, or by 0.3 for an early metal's d and 0.7 for a metal's p."}, "notes": ["Our DFT code projects the states on free atoms' orbitals, made orthogonal by Löwdin's method, and our own script averages over energy, so counts and shares are approximate.", "A shell's centre is the mean energy of the middle 80% of its filled states, over all its element's atoms, and its marks are the means around their 10% and 90% points. Its count includes its share of the bonds, so a formally empty shell has one too.", "Energies are from the Fermi level, and states are counted down to −12 eV, or −17 for U 6d, P 3p and Se 4p. A shell may have gaps between its marks, so its centre is a mean and needn't be a level. Weight in a distant band can pull a mark far out, and the centre too.", "In reality the 5f states of U are much changed by spin–orbit coupling and by correlation, which are left out, so their figures are only a rough guide.", "Densities of states are of both spins, and are converged to about 5%, except beside narrow peaks and in dips. Those at the Fermi level are averaged over about 0.1 eV, so beside a steep edge they take in its tail.", "The rest of the states lies in shells that aren't named, such as most elements' outer s, or in no orbital, as between the atoms. Most metals' empty p shells aren't projected on, so their neighbours' counts and shares take in part of that weight.", "The d shell of U is wide enough to take in part of the neighbours' states, so its weight in the filled states and at the Fermi level can be too high.", "These states are calculated without spin–orbit coupling, which would split Se 4p.", "The remaining notes are on the crystal's structure and ground state.", "A partly filled 5f shell has several states in r²SCAN, and a calculation can end in one that is up to 0.1 eV per atom above the lowest, with another gap and another ranking of the magnetic orders. In our tests, r²SCAN's volumes for metals with moments on uranium ran from 4% too small to 7% too large.", "DFT can miss strong correlation in the 5f bands of uranium, so the real states at the Fermi level may be quite different.", "r²SCAN can give a metal moments that are too large, or that the real one lacks, and can choose the wrong order."], "caution": "The crystal's structure or ground state is in some doubt; see the notes after the results.", "values": {"filled_shells": {"U 6d": {"electrons_per_atom": 2.5, "centre_eV": null, "lower_mark_eV": null, "upper_mark_eV": -1.6}, "U 5f": {"electrons_per_atom": 3.0, "centre_eV": -0.6, "lower_mark_eV": -2.8, "upper_mark_eV": -0.1}, "P 3p": {"electrons_per_atom": 3.3, "centre_eV": -3.11, "lower_mark_eV": -6.4, "upper_mark_eV": -1.3}, "Se 4p": {"electrons_per_atom": 4.3, "centre_eV": -3.41, "lower_mark_eV": -5.0, "upper_mark_eV": -2.0}}, "states_at_the_fermi_level_per_eV_per_atom": 0.63, "mean_states_per_eV_per_atom_in_ranges_from_the_fermi_level": {"−1.5 to 0 eV": 0.71, "−0.3 to 0 eV": 1.45, "0 to 0.3 eV": 0.46, "0 to 1.5 eV": 0.85}, "shares_at_the_fermi_level_percent": {"U 5f": 79, "P 3p": 8, "U 6d": 7, "Se 4p": 4, "the rest": 2}, "states_at_the_fermi_level_per_eV_per_atom_of_its_element": {"U 6d": 0.13, "U 5f": 1.5, "P 3p": 0.15, "Se 4p": 0.068}}, "structure": {"origin_choice": 2, "cell": {"a": 3.898, "c": 8.596}, "sites": [["U", "2c", 0.25, 0.25, 0.2552], ["P", "2a", 0.75, 0.25, 0], ["Se", "2c", 0.25, 0.25, 0.6297]], "relaxed_in": "r²SCAN", "starting_structure": "a measured one from the Crystallography Open Database"}, "ground_state": {"method": "r²SCAN", "program": "our DFT code", "energy_above_hull_meV_per_atom": 0, "magnetic_order": "ferromagnetic", "kind_of_order_is_decided_in_this_method": false}, "notes_on_the_results": {"notes": ["Part of U 6d lies far down, among the s bands, which pull its lower mark down to −12.0 eV, and can pull its centre too, which comes out at −4.48 eV, so neither is given as a value.", "Within 1.5 eV of the Fermi level the density of states, per eV and atom and averaged over about 0.1 eV, is highest (2.09) at +1.30 eV. Within 1.5 eV of the Fermi level it is lowest (0.22) at −1.10 eV.", "The remaining notes are on the crystal's structure and ground state.", "The ground state's moments on uranium are the spins alone, without the orbital moments that spin–orbit coupling brings. The real moments on uranium, and their order, may be quite different, and in many such metals they vanish.", "The magnetic order is undecided, since the lowest states are too close to rank with confidence."]}, "run_times": {"this_property": ["Our DFT code, r²SCAN single point with density of states (6 atoms, 324 k-points, 2,312-point k-mesh for the density of states, spin-polarised): 16 s on 16 vCPUs (AMD EPYC)."]}}